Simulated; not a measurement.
{"material": "amorphous Hf₇₁La₂₃Al₆ oxynitride with 36% N", "nominal_atomic_percent": {"Al": 2.33, "Hf": 27.6, "La": 8.94, "N": 22.0, "O": 39.12}, "how_its_cells_were_made": "The learned potential PET-MAD-S 1.6 cooled 6 melts of about 100 atoms (starting temperature 4400 to 4500 K) at 96 to 290 K/ps, with its pressure corrected to DFT's, to 45% of their starting temperature, and then to 300 K in a few ps. VASP, in r²SCAN+rVV10 without spin, then relaxed each glass's atoms and volume at 0 K. Springs kept the hot anions from pairing. So fast a quench leaves more disorder than a real glass has, and the composition may really crystallise or unmix.", "cell": "Number 5 of 6. One cell's values scatter about the glass's.", "atoms_in_the_cell": {"Al": 3, "Hf": 27, "La": 9, "N": 22, "O": 39}, "structure": {"method": "A learned potential's quench, last relaxed in r²SCAN+rVV10 by our DFT code.", "cubic_cell_side_angstrom": 11.122, "positions_angstrom": {"Al": [[10.86, 7.86, 0.21], [6.48, 9.75, 2.92], [2.2, 8.51, 9.89]], "Hf": [[8.34, 0.11, 8.4], [7.22, 5.92, 3.3], [5.77, 1.87, 4.26], [9.1, 8.08, 8.84], [1.78, 8.49, 2.07], [5.83, 5.35, 6.16], [3.23, 6.25, 4.09], [0.37, 8.0, 5.33], [6.78, 2.11, 10.45], [5.05, 7.48, 1.67], [2.34, 5.28, 0.66], [5.05, 4.07, 1.7], [0.23, 9.93, 7.84], [9.11, 6.11, 6.42], [2.28, 3.0, 2.85], [9.27, 10.48, 0.27], [0.24, 0.1, 2.43], [6.02, 2.58, 7.48], [3.48, 0.31, 8.66], [3.13, 3.18, 6.23], [8.94, 3.86, 8.67], [0.02, 5.65, 2.9], [3.69, 3.07, 9.97], [6.29, 9.54, 10.55], [6.43, 8.99, 6.62], [3.17, 8.36, 7.16], [9.04, 8.34, 2.38]], "La": [[0.88, 5.64, 8.33], [3.11, 11.1, 5.03], [8.09, 5.86, 0.19], [11.04, 2.38, 6.24], [8.94, 2.59, 2.24], [4.92, 5.99, 9.4], [3.96, 0.47, 1.21], [8.75, 10.84, 4.8], [0.61, 2.38, 10.84]], "N": [[9.02, 8.11, 0.04], [4.3, 2.79, 3.27], [2.19, 9.74, 8.55], [7.81, 2.11, 8.39], [9.26, 5.96, 8.86], [9.92, 10.12, 9.33], [5.17, 1.65, 9.14], [2.18, 5.02, 2.93], [2.22, 4.59, 9.85], [0.71, 6.61, 1.13], [6.98, 7.77, 2.46], [4.18, 5.94, 0.63], [10.24, 1.0, 0.92], [9.19, 6.14, 2.4], [7.48, 5.98, 5.26], [8.23, 10.24, 2.3], [5.13, 5.78, 3.15], [2.59, 1.32, 10.12], [3.13, 3.32, 0.9], [7.56, 0.15, 10.5], [11.0, 9.34, 1.43], [10.6, 8.1, 7.22]], "O": [[7.26, 9.3, 8.75], [2.99, 7.25, 8.87], [1.98, 2.21, 4.75], [5.47, 9.63, 1.37], [1.45, 4.03, 6.73], [10.06, 8.87, 4.16], [2.26, 7.05, 5.95], [10.61, 6.12, 5.06], [5.82, 1.91, 1.1], [5.1, 7.26, 7.0], [6.68, 4.65, 7.89], [6.13, 7.49, 10.75], [2.0, 10.24, 3.05], [2.41, 1.28, 7.15], [0.53, 7.88, 9.78], [2.82, 8.72, 0.38], [7.74, 1.73, 3.97], [9.43, 4.12, 6.67], [6.22, 3.45, 5.57], [4.63, 10.15, 9.87], [1.69, 1.31, 1.82], [10.1, 0.27, 6.96], [6.78, 9.26, 4.71], [7.27, 10.89, 6.73], [7.11, 4.28, 2.01], [4.75, 1.55, 6.04], [11.1, 3.68, 2.33], [8.44, 3.49, 10.71], [1.25, 7.31, 3.63], [10.51, 1.06, 3.95], [5.26, 11.11, 3.54], [3.9, 4.95, 5.51], [8.02, 7.77, 7.08], [3.63, 8.02, 3.01], [5.57, 3.96, 10.62], [1.53, 9.59, 6.0], [4.46, 9.82, 6.68], [10.77, 3.15, 8.79], [4.23, 3.77, 7.89]]}}, "density": {"method": "The volume that VASP's r²SCAN+rVV10 gave after the learned potential's quench.", "known_error": "It was 4% from the measured density (root mean square) in 45 oxide glasses and dense films.", "g_per_cm3": 8.55}, "thermal_conductivity": {"method": "Calculated by the harmonic theory of Allen and Feldman, in r²SCAN+rVV10 without spin, by our plane-wave PAW DFT code. That relaxed the cell's atoms again at its volume, to 0.003 eV/Å, and found its force constants by perturbation theory, at 500 eV and Γ. They were interpolated to 4×4×4 wavevectors, with the long-ranged forces of the Born charges. A mode's diffusivity sums its couplings to the others by the heat flux, and we gave that sum's delta function a Gaussian's standard deviation of 1 meV, which is four spacings of the lower half of the modes. The modes have Bose–Einstein statistics, and the structure is frozen at every temperature. Anharmonicity, the long free paths of sound waves, any electrons' heat and a film's interfaces are left out.", "known_error": "It usually reads low, and it failed its check on films. For about 55 bulk oxide glasses at room temperature, it gave a median 0.8 of the measured value, and 0.65 to 1.1 for eight in ten. About a quarter of those were measured as diffusivities, which we multiplied by our own heat capacities. For 19 oxide and nitride films the median was 0.8 too, but that range was 0.5 to 1.6, and it predicted the changes between one laboratory's films no better than assuming none. In–Zn and In–Ga–Zn oxides read 0.45 to 0.75, and no oxide of Hf or Zr could be checked. Other temperatures are nearly unchecked, and the cold values can be much lower still, as Si₃N₄'s was at 100 K.", "at_300_k_w_per_m_k": 0.754, "along_x_y_and_z_at_300_k_w_per_m_k": [0.779, 0.735, 0.747], "by_temperature_w_per_m_k": {"100 K": 0.391, "150 K": 0.524, "200 K": 0.625, "250 K": 0.7, "300 K": 0.754, "400 K": 0.821, "500 K": 0.859, "600 K": 0.882}}, "dielectric_response": {"method": "Perturbation theory in r²SCAN+rVV10 by our DFT code, on a shifted 2×2×2 mesh, with the ions' part from the harmonic modes at Γ. One soft mode can dominate that part in a cell.", "known_error": "These weren't themselves checked against measurements. In 356 oxide cells both constants were a median 2% above those of a method in VASP, whose static constant erred by about 25% against measured oxides. That one was 1.6 to 1.8 times too high for five of nine films with much La or Zr, and only 0.4 to 0.6 of the four highest measured constants, those of Nb₂O₅, SrTa₂O₆, LaLuO₃ and a bismuth borate.", "electronic_dielectric_constant": 5.3, "static_dielectric_constant": 24.3, "mean_born_charges_e": {"Al": 2.78, "Hf": 4.69, "La": 4.29, "N": -3.24, "O": -2.62}}, "notes_on_the_results": {"remarks": ["1 of the 6 melts showed Bragg peaks at first, and ended amorphous only when cooled again, faster."]}, "run_times": ["r²SCAN+rVV10 relaxation, perturbation theory with a field and Allen–Feldman sums in our DFT code (100 atoms): 1,038 s on 16 vCPUs (AMD EPYC)."]}